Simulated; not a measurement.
{"formula": "Hg2Cd2ZnTe5", "space_group": "I-4m2", "property": "electronic permittivity and Born charges", "method": {"name": "HSE06 perturbation theory, with the ions held, on the structure from r²SCAN+rVV10", "program": "dft", "known_error": "In our tests of HSE06 on 19 crystals without moments, the electronic permittivity was typically 2% from the measured one, and at worst 35% too low."}, "notes": ["The structure's stability wasn't tested in HSE06.", "The remaining notes are on the crystal's structure and ground state.", "The ground state's two gaps alone don't show whether spin–orbit coupling has inverted the bands.", "With spin–orbit coupling a gap in r²SCAN+rVV10 is usually too narrow, unless the bands are inverted, so it needn't be nearer the real one than the gap without."], "caution": "Some of these results are doubtful; see the notes after them.", "values": {"electronic_permittivity": null, "refractive_index": null, "principal_refractive_indices": null, "birefringence": null, "reflectance_below_the_gap": null, "electronic_polarisability_Å3_per_formula_unit": null, "electronic_permittivity_tensor": null, "born_charges_e": null}, "structure": {"cell": {"a": 4.536, "c": 32.356}, "sites": [["Hg", "4e", 0, 0, 0.1985], ["Cd", "4e", 0, 0, 0.4046], ["Zn", "2a", 0, 0, 0], ["Te", "2c", 0, 0.5, 0.25], ["Te", "4f", 0, 0.5, 0.0438], ["Te", "4f", 0, 0.5, 0.6467]], "relaxed_in": "r²SCAN+rVV10", "starting_structure": "a calculated one, made by putting other elements into a structure from the Materials Project or the Crystallography Open Database and relaxing it with the learned potential PET-OMat"}, "ground_state": {"method": "r²SCAN+rVV10", "program": "dft", "energy_above_hull_meV_per_atom": 11, "magnetic_order": "none"}, "notes_on_the_results": {"notes": ["The numbers that follow are only as calculated, and are too unsure to count as results. The response to a field didn't converge with the k-points of our usual mesh, and no finer one was run.", "Electronic permittivity ε∞, with the ions held: 8.21 in the plane of a and b and 7.99 along c, with a mean of 8.13. Well below the gap and above the vibrations, the mean gives a refractive index of 2.852, and the birefringence is 0.039, with the lower index for a field along c.", "Born charges in e, as means over directions: Hg +2.77 (principal values +2.49, +2.84 and +2.96), Cd +2.28 (principal values +2.06, +2.24 and +2.55), Zn +2.24, Te1 −2.59, Te2 −2.35, Te3 −2.52 (principal values −2.75, −2.53 and −2.28).", "Where the gap without exact exchange is narrow or closed, as it is here, HSE06's electronic permittivity can be far off.", "Spin–orbit coupling more than halves the gap in r²SCAN+rVV10, so these values, which leave it out, may be far off.", "The remaining notes are on the crystal's structure and ground state.", "In r²SCAN+rVV10, a gap as narrow as this crystal's is often half the real one, or less."]}, "run_times": {"this_property": ["HSE06 single point (10 atoms, 25 k-points): 23 s on 16 vCPUs (AMD EPYC).", "HSE06 DFPT permittivity and Born charges with their ground state (10 atoms, 25 k-points): 7.9 min on 32 vCPUs (AMD EPYC).", "Together these used 4.3 vCPU-hours."]}}